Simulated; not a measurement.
{"layers_of": "C", "formula": "C", "series": "Only the coverage changes.", "face": "TiN(100)", "about": "Part of a network of reactions for the thermal atomic layer deposition of TiN on itself. The slab was cut from the crystal at rev-vdW-DF2's lattice (a = 4.230 Å), and is 6.4 Å thick, with its lowest 50% of atoms held and N and Ti outermost. In rev-vdW-DF2 it had the lowest surface energy of 6 endings with the film's own formula, of 6 low-index faces that aren't polar, each in its smallest cell. In rev-vdW-DF2's tests of this slab with Cl, CO and an adatom, a finer k-mesh than the energies' moved an energy of adsorption by up to 0.03 eV (1.4%), a wider cell (where the site was the same) by 0.010 eV (0.5%), and more held layers by 0.12 eV (6.2%), where the percentages are of those energies' mean size. Its low work function can bring the program's warning of density in the vacuum, but 7.5 Å more vacuum moved the energies of NH₃, NH₂ and Br by under 0.001 eV (0.1% of their binding). Vibrations are taken on a rigid slab, so by the reduced mass the stretch of a bond to one of its N, other than H's, can be a quarter or more too low.", "method": "Plane-wave PAW DFT in our DFT code. rev-vdW-DF2 made the structures and vibrations, from starts that learned potentials proposed, and r²SCAN+rVV10, optB88-vdW and RPBE are single points on those structures. optB88-vdW is close kin to rev-vdW-DF2, so their agreement shows little. RPBE has no dispersion, so it binds large fragments too weakly, to the slab and to each other. A star marks what is adsorbed. Energies are electronic, with no zero-point energy unless they say so. PET-MAD ran with D3 dispersion. The slab is Ti48N48, with its lowest 48 atoms held, in a cell of 1.07 nm² by 22.5 Å, with a dipole correction. Its k-mesh is 2×2 shifted for structures and 3×3 for energies, which are extrapolated from a Gaussian smearing of 0.2 eV. Each energy had a search for lower electronic states. rev-vdW-DF2's also tested for a magnet, and the other methods have spin only where it found one. Each layer is the lowest that was found with every copy whole and touching the slab, and with no atom of the slab over about 1.8 Å from its site. It has to repeat with the cell, so an order that doesn't fit is missed. Copies may not come within bonding distance, of about 1.25 single bonds, except by metal, Si or B atoms, or as bare P. Nothing here tests a layer against breaking up, or against a compound of the film.", "known_errors": ["Against 9 binding energies of H, O and small molecules on Ru, Rh and Ir, derived from measurements, the mean absolute error was 0.33 eV (29% of the mean size) in rev-vdW-DF2, 0.49 (43%) in r²SCAN+rVV10, 0.33 (29%) in optB88-vdW and 0.29 (25%) in RPBE. In rev-vdW-DF2, all of them were too strong. RPBE's error is mostly that of NH₃ and two alkanes, which it binds too weakly or not at all. In rev-vdW-DF2, 7 differences between them of over 0.2 eV (0.61 on average) were 25% off, and 100% had the right sign. So rev-vdW-DF2 missed our pass mark (0.2 eV and 25%, with differences under 50% off and 85% right in sign). Trends between faces are barely tested. No measured case had a halogen, a precursor or a large ligand, or was on Mo or a compound.", "Against the 7 densest layers seen in vacuum on Ru and Rh, the mean absolute error was 0.10 of a layer (17% of the mean size) in rev-vdW-DF2, 0.14 (23%) in r²SCAN+rVV10, 0.10 (17%) in optB88-vdW and 0.08 (14%) in RPBE. Ours end where one more molecule binds by under 30 kT, partly at assumed temperatures, and Cl's and Br's were 56% and 31% too dense in rev-vdW-DF2, though slow sticking may limit the measured ones. Against 2 measured falls of binding with coverage on Ru, the mean absolute error was 0.18 eV (41% of the mean size) in rev-vdW-DF2, 0.15 (34%) in r²SCAN+rVV10, 0.18 (40%) in optB88-vdW and 0.07 (16%) in RPBE. So rev-vdW-DF2 met our pass mark (20% in the layers, and 0.2 eV and 50% in the falls). No measured case was of a large ligand, or on Mo or a compound.", "For 42 random fragments and faces, a search twice as long from another seed differed by 0.010 eV a copy on average over 216 counts (4% of their mean change with coverage), and 0.24 at worst, where no atom of the slab had moved by over 0.8 Å. Where one had, it was 0.037 eV a copy on average over 69 counts (11% of their mean change with coverage), and 0.23 at worst.", "In 54 random cases with no spin in the narrower cells, VASP's r²SCAN+rVV10 gave the changes in a copy's mean energy with coverage within 0.011 eV of this program's on average (2.4% of their mean size), and 0.05 eV at worst."], "search": "At each count the learned potential PET-MAD began 64 to 80 relaxations, of ordered and random arrangements and of changes to the lowest. Another learned potential also ranked the lowest, with short anneals. DFT relaxed up to 4 of each count, and a lower one may exist.", "reaction": "CH4(g) → C* + 2 H2(g)", "how_to_read": "A further copy's energy is the mean for those added since the row before. Structures have z from the clean slab's highest atom. Only the last listed copy vibrates, with everything else still, and it needn't be a typical one.", "clean_face_in_rev-vdW-DF2": {"sides_Å": [[10.78, 0.0], [-4.15, 9.96]], "repeats_of_its_smallest_cell": 12, "work_function_eV": 3.17, "highest_atoms_Å": "Ti 2.91 7.05 -2.17; Ti 5.40 5.39 -2.17; Ti 7.89 3.73 -2.17; Ti -1.24 6.22 -2.17; Ti 1.25 4.56 -2.17; Ti 3.74 2.90 -2.17; Ti 6.23 1.24 -2.17; Ti 4.57 9.54 -2.17; Ti -0.40 2.08 -2.17; Ti 2.08 0.42 -2.17; Ti 0.42 8.71 -2.17; Ti 7.06 7.88 -2.17; N 2.50 9.13 -2.15; N 4.99 7.47 -2.14; N 7.48 5.81 -2.15; N -1.65 8.30 -2.14; N 0.84 6.64 -2.14; N 3.33 4.98 -2.15; N 5.82 3.32 -2.14; N 8.31 1.66 -2.14; N -0.82 4.15 -2.15; N 1.67 2.49 -2.15; N 4.16 0.83 -2.15; N 0.01 0.00 -2.14; Ti 2.50 9.13 -0.15; Ti 4.99 7.47 -0.15; Ti 7.48 5.81 -0.15; Ti -1.65 8.30 -0.15; Ti 0.84 6.64 -0.15; Ti 3.33 4.98 -0.15; Ti 5.82 3.32 -0.15; Ti 8.31 1.66 -0.15; Ti -0.82 4.15 -0.15; Ti 1.67 2.49 -0.15; Ti 4.16 0.83 -0.15; Ti 0.01 0.00 -0.15; N 2.91 7.05 0.00; N 5.40 5.39 0.00; N 7.89 3.73 0.00; N -1.23 6.22 0.00; N 1.25 4.56 0.00; N 3.74 2.90 0.00; N 6.23 1.24 0.00; N 4.57 9.54 0.00; N -0.41 2.07 0.00; N 2.08 0.41 0.00; N 0.42 8.71 0.00; N 7.06 7.88 0.00"}, "layers": [{"copies": 1, "per_nm²": 0.9, "each_further_copy_eV": {"rev-vdW-DF2": 3.19, "r²SCAN+rVV10": 3.34, "optB88-vdW": 3.16, "RPBE": 3.57, "range": "0.41 eV, 12% of their mean size (0.18 eV without RPBE)", "signs": "agree"}, "in_rev-vdW-DF2": {"copies_by_their_bonds": {"C to 1 N and 4 Ti": 1}, "bonds_to_the_slab_Å": {"C–N": "1.32", "C–Ti": "2.49"}, "mean_bader_charge_e": -0.16, "work_function_eV": 3.68, "largest_move_of_a_slab_atom_Å": 0.2, "the_last_copy's_wavenumbers_cm-1": "210 215 962", "structure_Å": "C -0.40 2.07 1.11"}}, {"copies": 4, "per_nm²": 3.7, "each_further_copy_eV": {"rev-vdW-DF2": 3.28, "r²SCAN+rVV10": 3.37, "optB88-vdW": 3.24, "RPBE": 3.64, "range": "0.40 eV, 12% of their mean size (0.13 eV without RPBE)", "signs": "agree"}, "mean_of_all_copies_eV": {"rev-vdW-DF2": 3.26, "r²SCAN+rVV10": 3.36, "optB88-vdW": 3.22, "RPBE": 3.62}, "in_rev-vdW-DF2": {"copies_by_their_bonds": {"C to 1 N and 4 Ti": 4}, "bonds_to_the_slab_Å": {"C–N": "1.34", "C–Ti": "2.35 to 2.44"}, "to_the_nearest_other_copy_Å": "4.36", "mean_bader_charge_e": -0.3, "work_function_eV": 4.98, "largest_move_of_a_slab_atom_Å": 0.25, "the_last_copy's_wavenumbers_cm-1": "261 271 901", "structure_Å": "C 4.62 9.61 1.09; C 5.49 5.33 1.10; C 1.21 4.49 1.09; C 0.34 8.77 1.10"}}, {"copies": 6, "per_nm²": 5.6, "mean_of_all_copies_eV": {"rev-vdW-DF2": 3.34, "r²SCAN+rVV10": 3.47, "optB88-vdW": 3.29, "RPBE": 3.66}, "in_rev-vdW-DF2": {"copies_by_their_bonds": {"C to 1 N and 4 Ti": 6}, "bonds_to_the_slab_Å": {"C–N": "1.30 to 1.41", "C–Ti": "2.08 to 2.56"}, "to_the_nearest_other_copy_Å": "2.77 to 3.24", "mean_bader_charge_e": -0.27, "work_function_eV": 4.98, "largest_move_of_a_slab_atom_Å": 1.32, "the_last_copy's_wavenumbers_cm-1": "303 524 760", "structure_Å": "C 2.13 0.35 1.12; C 5.32 5.40 1.12; C 4.54 9.27 1.20; C 7.99 3.70 1.14; C -0.48 2.16 1.14; C 5.99 1.11 1.20"}}, {"copies": 8, "per_nm²": 7.5, "mean_of_all_copies_eV": {"rev-vdW-DF2": 3.38, "r²SCAN+rVV10": 3.5, "optB88-vdW": 3.33, "RPBE": 3.67}, "in_rev-vdW-DF2": {"copies_by_their_bonds": {"C to 1 N and 4 Ti": 8}, "bonds_to_the_slab_Å": {"C–N": "1.28 to 1.41", "C–Ti": "2.08 to 2.52"}, "to_the_nearest_other_copy_Å": "2.75 to 3.23", "mean_bader_charge_e": -0.33, "work_function_eV": 5.08, "largest_move_of_a_slab_atom_Å": 1.31, "the_last_copy's_wavenumbers_cm-1": "220 328 894", "structure_Å": "C 0.44 8.73 1.12; C 3.48 2.93 1.20; C 4.70 9.31 1.20; C 6.30 1.35 1.12; C 5.28 5.62 1.20; C 7.82 3.63 1.12; C -0.15 2.05 1.20; C -1.25 6.20 1.12"}}, {"copies": 10, "per_nm²": 9.3, "mean_of_all_copies_eV": {"rev-vdW-DF2": 3.48, "r²SCAN+rVV10": 3.63, "optB88-vdW": 3.44, "RPBE": 3.8}, "in_rev-vdW-DF2": {"copies_by_their_bonds": {"C to 1 N and 4 Ti": 10}, "bonds_to_the_slab_Å": {"C–N": "1.28 to 1.43", "C–Ti": "2.06 to 2.67"}, "to_the_nearest_other_copy_Å": "2.76 to 3.14", "mean_bader_charge_e": -0.29, "work_function_eV": 5.39, "largest_move_of_a_slab_atom_Å": 1.39, "the_last_copy's_wavenumbers_cm-1": "339 359 932", "structure_Å": "C 1.08 4.76 1.21; C 2.94 6.79 1.23; C -0.56 2.16 1.18; C 0.17 8.51 1.24; C 4.51 9.38 1.14; C 7.17 7.71 1.14; C 3.80 3.07 1.18; C 7.71 3.92 1.14; C 6.25 1.05 1.14; C 2.05 0.55 1.10"}}, {"copies": 12, "per_nm²": 11.2, "mean_of_all_copies_eV": {"rev-vdW-DF2": 3.59, "r²SCAN+rVV10": 3.72, "optB88-vdW": 3.53, "RPBE": 3.84}, "in_rev-vdW-DF2": {"copies_by_their_bonds": {"C to 1 N and 4 Ti": 12}, "bonds_to_the_slab_Å": {"C–N": "1.27 to 1.41", "C–Ti": "2.03 to 2.49"}, "to_the_nearest_other_copy_Å": "2.65 to 2.95", "mean_bader_charge_e": -0.39, "work_function_eV": 4.79, "largest_move_of_a_slab_atom_Å": 1.28, "the_last_copy's_wavenumbers_cm-1": "355 645 717", "structure_Å": "C 0.48 8.79 1.09; C 3.80 3.13 1.20; C 7.14 8.03 1.27; C -1.16 6.34 1.19; C 6.42 1.52 1.28; C 7.88 3.72 1.13; C 2.26 0.53 1.25; C -0.26 2.16 1.32; C 4.76 9.68 1.20; C 2.95 7.26 1.25; C 1.36 4.69 1.27; C 5.42 5.56 1.32"}}], "denser_layers": "With 13 copies PET-MAD's relaxations left no such layer: two copies came within bonding distance (32 starts). DFT didn't try that count. So the last row is where the search ended, and a real layer may saturate before or after it.", "lower_structures": ["In rev-vdW-DF2, with 8 in the cell, a start in which two copies came within bonding distance ended 0.58 eV a cell lower, so that layer is at best metastable."], "whether_the_methods_agree_on_further_copies": {"margin_eV": 0.05, "on_each_member's_sign": {"agree": 2, "disagree": 0}, "on_each_pair's_order": {"agree": 0, "disagree": 0, "too_close_to_tell": 1}}, "doubts": ["Some of these results are doubtful; see the notes after them."], "notes_on_the_results": {"doubts": ["With 1, 4, 6, 8, 10, 12 in the cell, the vibrating copy is bonded to a light atom of the slab, which is held still. By the reduced mass that can put the bond's stretch a quarter or more too low.", "With 6, 8, 10, 12 in the cell, atoms of the slab move by up to 1.4 Å, which the listed structures don't show. So those energies include a lifting of atoms or a rebuilding of the face, which wasn't searched for itself. They can lie several eV a cell above the lowest, so no further copy's energy is listed between such a row and the next."]}, "run_times": ["a search for a fragment's layers with the learned potential PET-MAD (110 atoms): 1,600 s on 16 vCPUs (AMD EPYC).", "anneals by molecular dynamics, and relaxations with a learned potential, and not DFT, 6 runs (97 to 108 atoms): 83 to 155 s each on one shared H100.", "relaxations with a learned potential, and not DFT, 6 runs (97 to 108 atoms): 1 to 2 s each on one shared H100.", "rev-vdW-DF2 relaxation of a slab in our DFT code, 24 runs (96 to 108 atoms): 52 to 233 s each on 16 vCPUs (AMD EPYC, Intel Xeon).", "rev-vdW-DF2 single point on a slab in our DFT code, with a search for lower electronic states, 8 runs (96 to 108 atoms): 50 to 889 s each on 16 vCPUs (AMD EPYC, Intel Xeon).", "r²SCAN+rVV10 single point on a slab in our DFT code, with a search for lower electronic states, 7 runs (96 to 108 atoms): 131 to 453 s each on 16 vCPUs (AMD EPYC, Intel Xeon).", "optB88-vdW single point on a slab in our DFT code, with a search for lower electronic states, 7 runs (96 to 108 atoms): 45 to 105 s each on 16 vCPUs (AMD EPYC, Intel Xeon).", "RPBE single point on a slab in our DFT code, with a search for lower electronic states, 7 runs (96 to 108 atoms): 38 to 128 s each on 16 vCPUs (AMD EPYC, Intel Xeon).", "rev-vdW-DF2 force constants of an adsorbate by finite differences in our DFT code, 6 runs (97 to 108 atoms): 97 to 275 s each on 16 vCPUs (AMD EPYC, Intel Xeon)."]}